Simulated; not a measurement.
{"formula": "NH4Zn(NH3)PO4", "space_group": "P2_1/c", "property": "relaxed structure and formation energy", "method": {"name": "r²SCAN+rVV10", "program": "dft", "known_error": "On molecular and organic crystals with hydrogen in our tests, none with a Hubbard U, it put 14 formation energies 0.1 eV per atom below their measured enthalpies, and made volumes 5% too small, on average. Its competing phases and elements may have used any of our builds. Put on one zero, their energies agreed within 0.13 meV per atom in nine of ten, but about one magnetic run in fifty ended in another state."}, "notes": ["The hull is built from a list of measured and predicted phases of these elements, in the same method. Most of those were relaxed by a learned potential and then loosely by DFT, which in a few left the potential's cell as it was.", "The formation energy leaves out zero-point energy, which matters with so much hydrogen, and in our tests those of compounds rich in N–H bonds lay 0.06 to 0.19 eV per atom below their measured enthalpies.", "A label such as O1 counts that element's sites, in the structure's order.", "Our list of phases has no other structure of this formula, so none was compared.", "The gap in r²SCAN+rVV10 is typically 20 to 30% too narrow, by our tests."], "structure": {"cell": {"a": 5.129, "b": 6.155, "c": 16.262, "beta": 90.86}, "sites": [["Zn", "4e", 0.1922, 0.2243, 0.445], ["P", "4e", 0.3126, 0.0271, 0.6154], ["O", "4e", 0.1729, 0.6842, 0.0884], ["O", "4e", 0.2159, 0.2242, 0.5638], ["O", "4e", 0.2597, 0.0796, 0.7065], ["O", "4e", 0.3921, 0.0008, 0.3941], ["N", "4e", 0.2242, 0.531, 0.7227], ["N", "4e", 0.2709, 0.5207, 0.3995], ["H", "4e", 0.059, 0.5587, 0.7577], ["H", "4e", 0.1289, 0.6324, 0.4125], ["H", "4e", 0.2121, 0.6212, 0.6689], ["H", "4e", 0.2347, 0.1352, 0.2108], ["H", "4e", 0.2819, 0.5134, 0.3369], ["H", "4e", 0.3903, 0.572, 0.7556], ["H", "4e", 0.4423, 0.5876, 0.42]], "relaxed_in": "r²SCAN+rVV10", "before_relaxation": {"source": "a measured one from the Crystallography Open Database", "space_group": "P2_1/c", "cell": {"a": 5.243, "b": 6.218, "c": 16.523, "beta": 91}, "sites": [["Zn", "4e", 0.201, 0.2144, 0.4425], ["P", "4e", 0.2974, 0.0325, 0.615], ["O", "4e", 0.1561, 0.6676, 0.0828], ["O", "4e", 0.198, 0.2146, 0.5598], ["O", "4e", 0.259, 0.059, 0.7034], ["O", "4e", 0.413, 0.0098, 0.3868], ["N", "4e", 0.221, 0.524, 0.7264], ["N", "4e", 0.274, 0.5259, 0.4174], ["H", "4e", 0.056, 0.551, 0.7609], ["H", "4e", 0.132, 0.6354, 0.4314], ["H", "4e", 0.209, 0.618, 0.6735], ["H", "4e", 0.239, 0.142, 0.21], ["H", "4e", 0.283, 0.5222, 0.3552], ["H", "4e", 0.384, 0.564, 0.76], ["H", "4e", 0.443, 0.5944, 0.4377]]}}, "values": {"formation_energy_eV_per_atom": -1.19, "energy_above_hull_meV_per_atom": 0, "cohesive_energy_eV_per_atom": 4.03, "band_gap_eV": 4.79, "gap_is_direct": false, "least_direct_gap_eV": 4.82, "density_g_per_cm3": 2.53, "volume_Å3_per_atom": 8.56, "magnetic_order": "none", "dimensions_of_bonding": 1, "is_polar": false, "nearest_neighbours_Å": {"N–H": 1.02, "P–O": 1.53, "Zn–O": 1.91}, "neighbours": {"Zn": "3 O (1 at 1.91, 1 at 1.93 and 1 at 1.96 Å) and 1 N at 2.01 Å [ZnO₃N tetrahedron, angles 102 to 114°]", "P": "4 O (1 at 1.53, 1 at 1.54 and 2 at 1.55 Å)", "O1, O2 and O4": "1 P at 1.53 to 1.55 Å and 1 Zn at 1.91 to 1.96 Å (P–O–Zn 124 to 131°)", "O3": "1 P at 1.54 Å", "N1": "4 H (1 at 1.03 and 3 at 1.04 Å)", "N2": "3 H (2 at 1.02 and 1 at 1.03 Å) and 1 Zn at 2.01 Å", "H1": "1 N at 1.04 Å, facing 1 O at 1.75 Å (N–H···O 165°)", "H2, H5 and H7": "1 N at 1.02 to 1.03 Å, facing 1 O at 2.02 to 2.20 Å (N–H···O 164 to 166°)", "H3, H4 and H6": "1 N at 1.03 to 1.04 Å, facing 1 O at 1.76 to 1.89 Å (N–H···O 162 to 172°)"}, "shortest_distances_of_other_pairs_Å": {"Zn–Zn": 3.85}, "lowest_mixture_of_other_formulas": [{"formula": "NH4ZnPO4", "space_group": "P6_3", "share_of_atoms": 0.733, "formation_energy_eV_per_atom": -1.46}, {"formula": "NH3", "space_group": "P2_13", "share_of_atoms": 0.267, "formation_energy_eV_per_atom": -0.365, "structure_is_from": "the Materials Project"}], "energy_above_that_mixture_meV_per_atom": -22}, "measured": ["Measured at 273 K: a = 5.243 Å, b = 6.218 Å, c = 16.523 Å and β = 91.00° (Amghouz et al., Chemical Communications, 2014; COD 7113989). The relaxed volume is 4.7% smaller. In the measured cell, the relaxed fractional coordinates put the farthest atom 0.31 Å from its measured place.", "Measured: volume 8.98 Å³/atom (273 K, diffraction)."], "notes_on_the_results": {"notes": ["DFT reaches this structure both by itself and after a learned potential has taken the relaxation's first steps. No distortion of lower symmetry was looked for, except any that an order of spins or orbitals brings, so the crystal may be unstable against one.", "Through its 3 O and 1 N, Zn shares corners with 3 P. Through its 4 O, P shares corners with 3 Zn.", "The strongest bonds, judged by their lengths, form chains and separate NH₄ groups, and the shortest contact between those is O–H at 1.75 Å. Between atoms other than H it is O–N at 2.77 Å.", "The formation energy is relative to hcp Zn, black P (measured enthalpies usually start from red P or else from white P, which lies higher), O₂ molecules, N₂ molecules and H₂ molecules.", "The relaxed crystal is itself among the listed phases, and the Materials Project or the COD lists a sample in its space group.", "No moments survive from a start with parallel spins.", "The band gap is indirect, from the zone-boundary point k = (0.5, 0, −0.5) to Γ. The least direct gap lies at Γ. Here k is in the reciprocal axes of the conventional cell."]}, "run_times": {"relaxation_and_ground_state": ["The learned potential PET-MAD, first guess at the structure, which DFT may not use (60 atoms): 38 s on 4 vCPUs (AMD EPYC).", "r²SCAN+rVV10 single point, 2 runs (60 atoms, 18 k-points, spin-polarised): 11 to 18 s each on 16 vCPUs (AMD EPYC).", "r²SCAN+rVV10 relaxation, 3 runs (60 atoms): from 19 s (12 k-points, 9 steps) to 26 s (18 k-points, 11 steps) on 16 vCPUs (AMD EPYC), summing to 67 s.", "r²SCAN+rVV10 single point with band energies, 2 runs (60 atoms, 18 k-points): 13 s (bands at 25 k-points) and 22 s (bands at 57 k-points) on 16 vCPUs (AMD EPYC).", "Together these used 37 vCPU-minutes."]}}